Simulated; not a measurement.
{"formula": "MgNi3C", "space_group": "Pm-3m", "property": "relaxed structure and ground state", "method": {"name": "PBE", "program": "dft", "in_general": "The crystal is relaxed with density functional theory in a plane-wave PAW code, using PBE, a GGA functional, with spin. DFT starts from a learned potential's guess (PET-MAD or PET-OMat) where that lies near the starting structure, and from the starting structure too where the guess goes far. A few collinear magnetic orders are tried wherever a moment survives, and the relaxation keeps the starting symmetry unless such an order lowers it. All this is at 0 K, for perfectly ordered crystals, without zero-point energy, spin–orbit coupling, a Hubbard U or long-range dispersion forces."}, "values": {"volume_Å3_per_atom": 11.14, "density_g_per_cm3": 6.33, "formation_energy_eV_per_atom": -0.135, "band_gap_eV": 0.0, "magnetic_order": "none"}, "structure": {"cell": {"a": 3.819}, "sites": [["Mg", "1a", 0, 0, 0], ["Ni", "3c", 0, 0.5, 0.5], ["C", "1b", 0.5, 0.5, 0.5]], "relaxed_in": "PBE", "starting_structure": "a calculated one from the Materials Project", "before_relaxation": {"space_group": "Pm-3m", "cell": {"a": 3.784}, "sites": [["Mg", "1a", 0, 0, 0], ["Ni", "3c", 0, 0.5, 0.5], ["C", "1b", 0.5, 0.5, 0.5]]}}, "notes_on_the_results": {"notes": ["Relaxed MgNi₃C: space group Pm-3m, 5 atoms in the primitive cell, 11.14 Å³ per atom, 6.33 g/cm³", "Neighbours: Mg has 12 Ni at 2.70 Å [cuboctahedron]. Ni has 2 C at 1.91 Å (180° apart), 4 Mg at 2.70 Å and 8 Ni at 2.70 Å. C has 6 Ni at 1.91 Å [CNi₆ octahedron]. The shortest Mg–Mg distance is 3.82 Å.", "Formation energy: −0.135 eV per atom, from hcp Mg (space group P6_3/mmc), ferromagnetic fcc Ni (space group Fm-3m) and graphite (space group P6_3/mmc).", "Magnetism: no moments. No lower state came from starting with parallel or opposed spins.", "Band gap (PBE): none, so it is a metal. The density of states at the Fermi level, averaged over about 0.1 eV, is 1.09 per eV per atom."]}, "run_times": {"this_calculation": ["PBE single point, 13 runs: from 3 s (5 atoms, 9×9×9 k-mesh, light settings) to 15 s (10 atoms, 7×7×7 k-mesh, spin-polarised, light settings) on 4 vCPUs, summing to 87 s.", "PBE relaxation (5 atoms, 686 k-points, 6 steps): 7 s on 4 vCPUs (AMD EPYC).", "PBE single point with band energies (5 atoms, 864 k-points, bands at 140 k-points): 5 s on 4 vCPUs (AMD EPYC).", "Together these used 6.6 vCPU-minutes."]}}